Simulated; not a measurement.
{"material": "amorphous SiO₂/largely crystalline HfO₂ with an oxide layer of 75% Rb and 25% U", "family": "dipole layers between amorphous silica and largely crystalline hafnia", "design": {"dopant": "Rb", "codopant": "U", "share": 25}, "added_cations_1e14_per_cm2": {"Rb": 5.44, "U": 1.81}, "method": "Learned potentials made this structure. NEP89 quenched the two films, and PET-MAD relaxed them, and then, with every mass set to 25 u, melted the middle of the stack at 5000 K, held it at 3200 K for 4.5 ps, cooled it to 1400 K in 9 ps and then to 100 K, and relaxed it. r²SCAN at 500 eV (PAW, Γ point, dipole correction) then relaxed it for up to 12 steps, towards 0.12 eV/Å. Atoms tagged 0 stayed where the potentials put them, and those tagged 2 moved as one body. The undoped stacks' and crystalline oxides' values were calculated beforehand in the DFT code, with the same PAW files. A threshold shift is the vacuum step of a blank, which is the same stack with a layer of HfO₂, less this stack's.", "check_against_measurements": "This method missed its check: for six elements, differences between mean shifts were 0.32 V off, where 0.25 was allowed and predicting no change gives 0.44. That supports a large change's direction, and not its size. The other quantities are unchecked. No measured shift was compared for Rb. No measured shift was compared for U.", "limits": "There is no silicon channel, gate metal or fixed charge, and the layer was put at the interface by hand. The potentials have no explicit long-range electrostatics. PET-MAD's energies favour large dipoles more than r²SCAN's do, so it probably exaggerates differences between layers. The slab's free faces can set its gap. The melt's height is fixed by an assumed volume for each oxide, which the added thickness mostly repeats.", "note": "This is one small glass. Its step scatters from glass to glass by 0.6 to 1.2 V, depending on the layer, so only the mean of many is a prediction. A state's shares are as the DFT code divides it among the atoms, and another division would give other shares.", "zero_of_the_shifts": "The blank only adds HfO₂ to HfO₂, which should shift nothing, yet its vacuum step lies 0.26 ± 0.05 V from that of the stack with no layer, for an unknown cause. So the zero of these shifts is unsure by about that much, and those from the blank were mostly more negative than the measured ones.", "threshold_shift_of_all_cells_V": {"mean": -1.321, "standard_error": 0.109, "cells": 113, "mean_from_the_stack_with_no_layer": -1.048}, "r2SCAN": {"vacuum_step_hafnia_less_silica_eV": -0.829, "slab_gap_eV": 0.826, "highest_filled_state_shares": {"O": 0.94, "Si": 0.05, "Hf": 0.0, "Rb": 0.01, "U": 0.0}, "lowest_empty_state_shares": {"O": 0.13, "Si": 0.0, "Hf": 0.01, "Rb": 0.0, "U": 0.85}, "threshold_shift_V": -1.032, "largest_force_left_eV_per_angstrom": 0.087, "dopants": {"Rb": {"effective_coordination_number": 5.58, "oxygen_bond_angstrom": 2.897, "share_of_its_oxygens_on_Si": 0.55, "share_of_its_oxygens_on_Hf": 0.58}, "U": {"effective_coordination_number": 5.0, "oxygen_bond_angstrom": 2.06, "share_of_its_oxygens_on_Si": 0.2, "share_of_its_oxygens_on_Hf": 0.7}}, "Si_O_Si_bridges": 43, "oxygens_on_one_Si": 10, "O_O_bonds": 0}, "structure_from_the_learned_potentials": {"cell_angstrom": [10.5, 10.5, 30.0], "elements": "O O O O Si O Si O O O O O Si O O Si Si Si O Si Si O O O Si O Si O O Si O O O Si O O O O O Si Si O O Si O O O O O Si Si O O O O O O Si Si O Si O O O Si Si O O Si O O Si O Hf Hf O O O O O O O O O O O O Hf O O Hf Hf O O O Hf Hf O O Hf O Hf Hf O Hf Hf Hf Hf O O Hf O Hf O O O O O O O O O O Hf O O O O Hf Hf Hf Hf O O O O Hf O Hf O O Hf O O O O Rb U Rb O Rb Rb O O O O O U Rb O Rb", "tags": "01001111001000010100011011110001001000001110110010001011111100011010110121211222221112211222122211121112112111222212111121112122211212222221211111111111111111111", "positions_angstrom": [[7.958, 3.794, 7.82], [6.022, 8.4, 10.239], [5.118, 6.359, 5.52], [9.864, 5.05, 6.269], [2.927, 9.551, 9.804], [0.992, 2.774, 10.061], [3.671, 5.109, 10.531], [2.427, 7.101, 20.556], [9.252, 0.925, 7.971], [0.346, 1.408, 5.838], [4.555, 4.282, 11.663], [6.62, 9.999, 7.834], [1.799, 3.466, 8.782], [5.679, 4.941, 7.608], [5.818, 0.955, 5.661], [9.737, 7.906, 12.473], [1.825, 1.175, 6.516], [10.013, 0.567, 13.061], [1.164, 7.209, 6.726], [4.845, 2.131, 6.211], [5.746, 4.946, 5.976], [6.375, 3.674, 9.899], [6.926, 3.399, 12.443], [1.703, 10.051, 6.521], [0.965, 1.224, 10.61], [2.479, 5.974, 11.192], [6.192, 6.769, 10.179], [6.604, 5.875, 11.508], [5.318, 7.782, 7.849], [0.31, 5.913, 7.3], [3.46, 8.271, 6.175], [3.109, 7.077, 13.516], [8.858, 8.914, 9.0], [5.643, 9.071, 8.783], [3.013, 8.562, 11.114], [2.117, 8.838, 8.6], [7.311, 4.863, 5.511], [4.976, 3.59, 5.459], [1.847, 2.175, 7.804], [2.095, 8.552, 7.001], [8.903, 7.381, 9.412], [9.473, 9.553, 12.669], [7.661, 0.526, 10.167], [9.296, 1.217, 6.342], [0.063, 7.299, 15.975], [3.183, 4.008, 9.45], [4.357, 10.012, 9.1], [9.771, 6.56, 8.326], [7.474, 6.593, 9.222], [6.4, 3.652, 8.292], [5.002, 7.804, 6.249], [8.697, 2.614, 5.765], [9.281, 7.343, 11.002], [8.28, 0.032, 5.792], [8.956, 1.787, 12.966], [8.411, 4.041, 14.477], [4.728, 6.142, 9.851], [8.881, 0.054, 9.324], [4.908, 1.631, 17.321], [10.336, 0.24, 10.086], [6.719, 10.214, 6.196], [3.318, 1.574, 5.938], [5.481, 2.404, 7.721], [0.821, 1.148, 12.24], [7.799, 2.715, 13.686], [8.514, 4.124, 6.323], [2.398, 0.505, 10.278], [6.064, 8.851, 5.572], [6.181, 4.289, 11.375], [6.873, 1.769, 14.53], [1.253, 4.799, 8.033], [2.386, 7.359, 12.094], [6.29, 2.454, 22.717], [5.814, 9.757, 19.691], [7.754, 2.451, 24.11], [7.554, 6.524, 16.414], [5.136, 8.672, 17.916], [1.036, 5.954, 22.72], [1.037, 9.458, 22.717], [1.039, 2.457, 22.727], [9.012, 9.467, 22.519], [3.8, 7.708, 24.476], [2.324, 7.489, 17.59], [2.787, 4.523, 19.345], [7.65, 5.653, 19.336], [6.607, 4.2, 24.539], [3.764, 9.468, 22.52], [3.894, 4.385, 17.577], [8.899, 9.783, 16.42], [3.799, 4.206, 24.486], [5.176, 7.702, 23.01], [7.759, 5.951, 24.108], [5.213, 7.746, 20.708], [1.362, 7.707, 24.529], [9.015, 2.455, 22.528], [5.17, 0.704, 23.009], [4.064, 6.066, 20.405], [3.808, 2.316, 18.372], [9.059, 7.08, 13.685], [10.421, 0.707, 23.012], [7.405, 0.13, 20.438], [3.288, 9.378, 17.301], [1.003, 0.764, 19.191], [6.612, 7.702, 24.535], [9.262, 5.962, 20.379], [1.26, 7.884, 19.287], [7.759, 9.456, 24.106], [0.668, 4.28, 18.428], [10.24, 0.546, 20.78], [2.558, 9.681, 19.113], [2.509, 5.954, 24.106], [6.286, 9.453, 22.72], [2.507, 2.455, 24.114], [9.046, 4.206, 24.483], [10.224, 4.302, 20.583], [1.355, 0.704, 24.538], [5.216, 3.094, 16.622], [1.442, 0.257, 17.097], [7.548, 8.437, 19.214], [0.176, 2.373, 18.379], [9.046, 0.704, 24.484], [10.118, 7.789, 20.872], [4.928, 4.188, 20.906], [8.996, 9.528, 20.373], [6.604, 0.704, 24.535], [2.116, 8.871, 15.543], [3.797, 0.707, 24.482], [1.358, 4.208, 24.541], [10.424, 7.707, 23.007], [3.816, 2.468, 20.437], [9.188, 5.711, 15.39], [10.423, 4.204, 23.015], [0.071, 0.446, 14.583], [9.014, 5.957, 22.523], [9.051, 7.708, 24.476], [3.766, 5.952, 22.523], [2.508, 9.459, 24.104], [3.764, 2.459, 22.528], [5.171, 4.2, 23.014], [0.83, 5.353, 14.538], [6.288, 5.95, 22.724], [6.69, 6.943, 18.156], [2.049, 1.808, 20.426], [0.107, 6.267, 18.869], [3.885, 5.858, 15.966], [4.988, 5.828, 18.492], [5.827, 5.589, 14.237], [2.05, 6.445, 15.513], [2.138, 2.246, 14.849], [4.878, 0.784, 20.769], [7.656, 2.75, 20.209], [8.333, 2.208, 16.83], [10.373, 9.416, 18.758], [0.864, 7.76, 12.456], [4.154, 0.52, 16.398], [2.019, 4.45, 16.856], [9.841, 4.651, 16.947], [0.188, 9.455, 16.127], [5.53, 0.97, 11.439], [6.008, 0.842, 18.204], [6.499, 9.681, 15.074]]}, "structure_after_r2SCAN": {"cell_angstrom": [10.5, 10.5, 30.0], "elements": "O O O O Si O Si O O O O O Si O O Si Si Si O Si Si O O O Si O Si O O Si O O O Si O O O O O Si Si O O Si O O O O O Si Si O O O O O O Si Si O Si O O O Si Si O O Si O O Si O Hf Hf O O O O O O O O O O O O Hf O O Hf Hf O O O Hf Hf O O Hf O Hf Hf O Hf Hf Hf Hf O O Hf O Hf O O O O O O O O O O Hf O O O O Hf Hf Hf Hf O O O O Hf O Hf O O Hf O O O O Rb U Rb O Rb Rb O O O O O U Rb O Rb", "tags": "01001111001000010100011011110001001000001110110010001011111100011010110121211222221112211222122211121112112111222212111121112122211212222221211111111111111111111", "positions_angstrom": [[7.958, 3.794, 7.82], [6.032, 8.396, 10.232], [5.118, 6.359, 5.52], [9.864, 5.05, 6.269], [2.928, 9.583, 9.773], [0.972, 2.799, 10.046], [3.671, 5.118, 10.496], [2.868, 7.382, 20.323], [9.252, 0.925, 7.971], [0.346, 1.408, 5.838], [4.544, 4.308, 11.647], [6.62, 9.999, 7.834], [1.799, 3.466, 8.782], [5.679, 4.941, 7.608], [5.818, 0.955, 5.661], [9.789, 7.991, 12.416], [1.825, 1.175, 6.516], [10.049, 0.663, 13.011], [1.164, 7.209, 6.726], [4.845, 2.131, 6.211], [5.746, 4.946, 5.976], [6.377, 3.664, 9.907], [6.903, 3.463, 12.504], [1.703, 10.051, 6.521], [0.966, 1.246, 10.574], [2.461, 5.999, 11.11], [6.19, 6.769, 10.138], [6.604, 5.886, 11.466], [5.318, 7.782, 7.849], [0.31, 5.913, 7.3], [3.46, 8.271, 6.175], [3.21, 7.136, 13.366], [8.858, 8.914, 9.0], [5.643, 9.071, 8.783], [3.061, 8.601, 11.065], [2.117, 8.838, 8.6], [7.311, 4.863, 5.511], [4.976, 3.59, 5.459], [1.847, 2.175, 7.804], [2.095, 8.552, 7.001], [8.903, 7.384, 9.401], [9.522, 9.633, 12.651], [7.648, 0.509, 10.162], [9.296, 1.217, 6.342], [0.338, 7.493, 15.754], [3.193, 3.995, 9.435], [4.357, 10.012, 9.1], [9.771, 6.56, 8.326], [7.478, 6.596, 9.194], [6.4, 3.652, 8.292], [5.002, 7.804, 6.249], [8.697, 2.614, 5.765], [9.293, 7.378, 10.983], [8.28, 0.032, 5.792], [9.007, 1.89, 12.822], [8.608, 4.144, 14.389], [4.725, 6.145, 9.811], [8.872, 0.052, 9.321], [5.282, 1.942, 16.951], [10.329, 0.256, 10.08], [6.719, 10.214, 6.196], [3.318, 1.574, 5.938], [5.481, 2.404, 7.721], [0.88, 1.185, 12.199], [7.924, 2.816, 13.664], [8.514, 4.124, 6.323], [2.393, 0.538, 10.216], [6.064, 8.851, 5.572], [6.174, 4.301, 11.378], [7.133, 1.832, 14.599], [1.253, 4.799, 8.033], [2.409, 7.398, 11.986], [6.738, 2.759, 22.454], [6.274, 10.157, 19.337], [8.203, 2.756, 23.846], [7.876, 6.717, 16.294], [5.521, 8.967, 17.626], [1.485, 6.259, 22.457], [1.485, 9.764, 22.454], [1.488, 2.762, 22.464], [9.461, 9.772, 22.256], [4.249, 8.013, 24.213], [2.626, 7.804, 17.35], [3.182, 4.776, 19.1], [8.043, 5.99, 19.182], [7.055, 4.504, 24.276], [4.212, 9.773, 22.257], [4.252, 4.68, 17.313], [9.185, 9.777, 16.323], [4.247, 4.511, 24.223], [5.625, 8.007, 22.747], [8.207, 6.256, 23.845], [5.669, 7.994, 20.397], [1.81, 8.012, 24.266], [9.463, 2.76, 22.264], [5.619, 1.009, 22.746], [4.51, 6.356, 20.159], [4.263, 2.616, 18.102], [9.12, 7.167, 13.621], [10.869, 1.012, 22.748], [7.871, 0.538, 20.078], [3.673, 9.641, 17.012], [1.464, 1.05, 18.968], [7.06, 8.007, 24.272], [9.697, 6.279, 20.137], [1.682, 8.184, 19.113], [8.208, 9.761, 23.843], [1.068, 4.535, 18.292], [10.694, 0.828, 20.523], [2.995, 9.968, 18.839], [2.957, 6.259, 23.843], [6.734, 9.758, 22.457], [2.956, 2.76, 23.851], [9.495, 4.511, 24.22], [10.642, 4.591, 20.305], [1.803, 1.009, 24.275], [5.498, 3.423, 16.249], [1.816, 0.498, 16.833], [7.952, 8.781, 18.978], [0.645, 2.618, 18.121], [9.494, 1.008, 24.221], [10.56, 8.106, 20.612], [5.376, 4.485, 20.637], [9.4, 9.855, 20.132], [7.052, 1.009, 24.272], [2.368, 9.08, 15.294], [4.245, 1.012, 24.219], [1.807, 4.513, 24.278], [10.872, 8.012, 22.744], [4.262, 2.778, 20.177], [9.442, 5.821, 15.274], [10.871, 4.509, 22.752], [0.088, 0.618, 14.54], [9.462, 6.262, 22.26], [9.499, 8.013, 24.213], [4.215, 6.257, 22.26], [2.956, 9.764, 23.841], [4.212, 2.764, 22.265], [5.619, 4.506, 22.751], [1.038, 5.511, 14.404], [6.736, 6.255, 22.461], [7.048, 7.245, 18.008], [2.498, 2.105, 20.18], [0.555, 6.562, 18.643], [4.156, 6.208, 15.754], [5.374, 6.09, 18.229], [6.193, 5.91, 14.151], [2.278, 6.658, 15.343], [2.128, 2.556, 14.672], [5.334, 1.099, 20.476], [8.048, 3.154, 19.97], [8.779, 2.306, 16.72], [10.776, 9.716, 18.495], [0.912, 7.84, 12.374], [4.475, 0.803, 16.11], [2.354, 4.754, 16.634], [10.158, 4.857, 16.845], [0.489, 9.648, 16.066], [5.532, 1.001, 11.433], [6.4, 1.153, 17.834], [6.932, 9.718, 14.833]]}, "run_times": ["melt and quench of 2 cells with the learned potential PET-MAD, 64 runs (161 atoms): 2,244 to 7,553 s each on 4 vCPUs (AMD EPYC, Intel Xeon).", "r²SCAN relaxation, 122 runs (161 atoms): 326 to 2,683 s each on 16 vCPUs (AMD EPYC, Intel Xeon).", "HSE06 single point, 2 runs (161 atoms): 611 to 837 s each on 16 vCPUs (AMD EPYC)."]}